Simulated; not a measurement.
{"formula": "Cu2MgSnTe4", "space_group": "I-42m", "property": "surface energy and band edges", "of": {"face": "(1 1 2)", "terminations": ["2 Te, with 2 Te at 0.22 Å and Cu2MgSn at 1.00 Å beneath it as cut", "Cu2MgSn, with 2 Te at 0.78 Å beneath it as cut"]}, "method": {"name": "r²SCAN+rVV10 on a slab", "program": "dft"}, "notes": ["The cut breaks 3.0 Cu–Te (2.57 Å), 1.5 Mg–Te (2.79 Å) and 1.5 Sn–Te (2.79 Å) bonds per nm², for the two new faces together.", "The slab's two sides differ, so its energy and stress are their means, and any pair of numbers is in the order of the terminations.", "The slab is bare and stoichiometric. A learned potential (PET-OMat) chose its cut.", "The values leave out spin–orbit coupling.", "The remaining notes are on the crystal's structure and ground state.", "The ground state's two gaps alone don't show whether spin–orbit coupling has inverted the bands.", "r²SCAN+rVV10 puts Cu's and Ag's filled d levels too high, so such a compound's gap is typically 0.6 to 1.1 eV too narrow, and can close.", "With spin–orbit coupling a gap in r²SCAN+rVV10 is usually too narrow, unless the bands are inverted, so it needn't be nearer the real one than the gap without."], "caution": "Some of these results are doubtful; see the notes after them.", "structure": {"cell": {"a": 6.197, "c": 12.299}, "sites": [["Cu", "4d", 0, 0.5, 0.25], ["Mg", "2a", 0, 0, 0], ["Sn", "2b", 0, 0, 0.5], ["Te", "8i", 0.2497, 0.2497, 0.1405]], "relaxed_in": "r²SCAN+rVV10", "starting_structure": "a calculated one from the Open Quantum Materials Database", "slab": {"atoms": 40, "thickness_A": 17.8, "surface_cell": {"a": 7.55, "b": 8.76, "gamma": 90.0}}}, "values": {"mean_surface_energy_J_per_m2": null, "ionisation_energy_eV": null, "electron_affinity_eV": null}, "ground_state": {"method": "r²SCAN+rVV10", "program": "dft", "energy_above_hull_meV_per_atom": 28, "magnetic_order": "none"}, "notes_on_the_results": {"notes": ["As cut, the slab seems to have an electric field inside, from a polar cut or from charge that passes between its sides, and it wasn't relaxed. Another termination of this face needn't have one. Such a field tilts a slab's levels, and makes its energy depend on its thickness. So its figures are unreliable, and none is given as a value."], "on_the_method": {"known_error": "None applies, since it gives no value."}}, "run_times": {"this_property": ["The learned potential PET-OMat, first guess at the structure, which DFT may not use (8 atoms): 7 s on 4 vCPUs (Intel Xeon).", "The learned potential PET-OMat, screening and relaxations of candidate slabs, 4 runs (at most 128 atoms): from 38 s (1 face) to 4.3 min (13 faces) on 16 vCPUs, summing to 7.2 min.", "r²SCAN+rVV10 relaxation in a fixed cell, 9 runs (cell with vacuum): from 29 s (32 atoms, 16 k-points, 2 steps) to 3.2 min (64 atoms, 8 k-points, 6 steps) on 16 vCPUs, summing to 12 min.", "r²SCAN+rVV10 single point, 10 runs: from 18 s (8 atoms, 128 k-points) to 6.6 min (48 atoms, 12 k-points, cell with vacuum) on 4 vCPUs, summing to 16 min.", "r²SCAN+rVV10 single point, 16 runs: from 27 s (32 atoms, 25 k-points, cell with vacuum) to 5.4 min (64 atoms, 40 k-points, cell with vacuum) on 16 vCPUs, summing to 29 min.", "r²SCAN+rVV10 single point with band energies, 3 runs (cell with vacuum): from 42 s (32 atoms, 25 k-points, bands at 16 k-points) to 5.0 min (64 atoms, 12 k-points, bands at 17 k-points) on 16 vCPUs (AMD EPYC), summing to 9.3 min.", "r²SCAN+rVV10 single point with band energies (8 atoms, 75 k-points, bands at 1 k-point): 9 s on 4 vCPUs (AMD EPYC).", "HSE06 single point with band energies (8 atoms, 75 k-points, bands at 2 k-points): 23 s on 16 vCPUs (AMD EPYC).", "HSE06 single point, 3 runs: from 37 s (8 atoms, 75 k-points) to 20 min (24 atoms, 9 k-points, cell with vacuum) on 16 vCPUs (AMD EPYC), summing to 29 min.", "HSE06 single point, 2 runs (48 atoms, 6 k-points, cell with vacuum): 69 min to 4.9 h each on 32 vCPUs (AMD EPYC).", "Together these used 217 vCPU-hours.", "These runs were for 5 cuts of its faces together."]}}